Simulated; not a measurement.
{"formula": "C14H14FNO2", "space_group": "P-1", "property": "orbital make-up of the electronic states", "method": {"name": "r²SCAN+rVV10, with Löwdin's projections of the states", "program": "our DFT code", "known_error": "In our tests on 61 crystals, our DFT code and VASP agreed within 0.05 eV on a centre and 1 point on a share nine times in ten, but another choice of orbitals often changes a share by 10 to 60% of itself, and typically moves a centre by 0.1 eV, or by 0.3 for an early metal's d and 0.7 for a metal's p."}, "notes": ["Our DFT code projects the states on free atoms' orbitals, made orthogonal by Löwdin's method, and our own script averages over energy, so counts and shares are approximate.", "A shell's centre is the mean energy of the middle 80% of its filled states, over all its element's atoms, and its marks are the means around their 10% and 90% points. Its count includes its share of the bonds, so a formally empty shell has one too.", "Energies are from the valence-band top, and states are counted down to −12 eV. A shell may have gaps between its marks, so its centre is a mean and needn't be a level. Weight in a distant band can pull a mark far out, and the centre too.", "The shares of the highest filled and the lowest empty state are means over any states that are degenerate with them. Those within 0.3 eV can differ, since a flatter band nearby can outweigh that state.", "The rest of the states lies in shells that aren't named, such as most elements' outer s, or in no orbital, as between the atoms.", "The remaining notes are on the crystal's structure and ground state.", "In a crystal of molecules, the gap in r²SCAN+rVV10 was typically 35 to 45% narrower than by G₀W₀ in our tests."], "caution": "Some of these results are doubtful; see the notes after them.", "structure": {"cell": {"a": 7.958, "b": 8.083, "c": 8.802, "alpha": 98.69, "beta": 91.23, "gamma": 97.81}, "sites": [["C", "2i", -0.0113, 0.2452, 0.427], ["C", "2i", 0.0318, 0.9988, 0.2457], ["C", "2i", 0.0862, 0.701, 0.1712], ["C", "2i", 0.083, 0.1181, 0.3752], ["C", "2i", 0.1214, 0.9955, 0.8307], ["C", "2i", 0.1634, 0.7496, 0.6517], ["C", "2i", 0.2196, 0.8705, 0.7788], ["C", "2i", 0.2296, 0.6194, 0.0952], ["C", "2i", 0.2494, 0.4465, 0.137], ["C", "2i", 0.3044, 0.9188, 0.1524], ["C", "2i", 0.3483, 0.4575, 0.2892], ["C", "2i", 0.3837, 0.7587, 0.1286], ["C", "2i", 0.4839, 0.4256, 0.7067], ["C", "2i", 0.4841, 0.753, 0.2796], ["H", "2i", 0.0343, 0.3351, 0.5284], ["H", "2i", 0.1234, 0.3735, 0.1392], ["H", "2i", 0.1628, 0.0896, 0.9304], ["H", "2i", 0.1933, 0.6024, 0.972], ["H", "2i", 0.2391, 0.6506, 0.6136], ["H", "2i", 0.2721, 0.5063, 0.3838], ["H", "2i", 0.3156, 0.3786, 0.045], ["H", "2i", 0.3417, 0.87, 0.8353], ["H", "2i", 0.3691, 0.3308, 0.306], ["H", "2i", 0.3978, 0.1602, 0.7147], ["H", "2i", 0.4108, 0.4219, 0.5994], ["H", "2i", 0.4054, 0.4726, 0.8002], ["H", "2i", 0.4113, 0.799, 0.3781], ["H", "2i", 0.4696, 0.7607, 0.0337], ["O", "2i", 0.051, 0.3662, 0.7968], ["O", "2i", 0.3681, 0.0621, 0.1452], ["N", "2i", 0.1368, 0.8761, 0.1934], ["F", "2i", 0.2279, 0.1078, 0.452]], "relaxed_in": "r²SCAN+rVV10", "starting_structure": "a measured one from the Crystallography Open Database"}, "values": {"filled_shells": {"C 2p": {"electrons_per_atom": 2.8, "centre_eV": -4.48, "lower_mark_eV": -9.1, "upper_mark_eV": -1.0}, "H 1s": {"electrons_per_atom": 0.7, "centre_eV": -4.7, "lower_mark_eV": -9.4, "upper_mark_eV": -1.7}, "O 2p": {"electrons_per_atom": 4.6, "centre_eV": -3.17, "lower_mark_eV": -6.3, "upper_mark_eV": -0.4}, "N 2p": {"electrons_per_atom": 3.6, "centre_eV": -5.99, "lower_mark_eV": -11.1, "upper_mark_eV": -0.8}, "F 2p": {"electrons_per_atom": 5.3, "centre_eV": -5.55, "lower_mark_eV": -8.8, "upper_mark_eV": -2.7}}, "shares_within_0.3_eV_of_the_valence_band_top_percent": {"C 2p": 57, "O 2p": 29, "N 2p": 6, "F 2p": 4, "H 1s": 1, "the rest": 1}, "shares_within_0.3_eV_of_the_conduction_band_bottom_percent": {"C 2p": 73, "O 2p": 17, "H 1s": 3, "N 2p": 1, "the rest": 6}, "shares_of_the_highest_filled_state_percent": {"C 2p": 58, "O 2p": 27, "N 2p": 7, "F 2p": 5, "H 1s": 1, "the rest": 1}, "shares_of_the_lowest_empty_state_percent": {"C 2p": 86, "O 2p": 5, "H 1s": 1, "N 2p": 1, "the rest": 7}}, "ground_state": {"method": "r²SCAN+rVV10", "program": "our DFT code", "energy_above_hull_meV_per_atom": 187, "magnetic_order": "none"}, "notes_on_the_results": {"notes": ["What a shell has below the lowest energy that is counted, as in the 2s bands of N, O and F, is left out, so its count can be short. That limit may run through a band here, so the marks and centres of N 2p may depend on it.", "The remaining notes are on the crystal's structure and ground state.", "Its volume ends 6% smaller than in the measured structure from which it began. The calculation leaves out thermal and zero-point expansion."]}, "run_times": {"this_property": ["Our DFT code, r²SCAN+rVV10 single point with density of states (64 atoms, 48 k-points, 7×7×7 k-mesh for the density of states): 1.8 min on 16 vCPUs (AMD EPYC)."]}}